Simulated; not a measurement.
{"formula": "CuCrF5", "space_group": "C2/m", "property": "magnetic ordering temperature, exchange couplings and magnons", "method": {"name": "r²SCAN+U (U = 3 eV on Cu and 1 eV on Cr) fit to collinear orders' energies, with a classical Monte Carlo", "program": "The DFT code and UppASD 6.0.2", "known_error": "On oxides and fluorides with a U it was mostly too low, and came within a quarter of the measured ordering temperature for 7 of 9 in our first test but only 1 of 11 in a second, where it gave 0.1 to 2 times the measured one, and it was far too high for a ferromagnetic iodide."}, "notes": ["The couplings are from the energies of collinear orders, with the relaxed crystal held. 12 runs were made, in cells of up to 28 atoms. The k-meshes have 36 to 45 points.", "The Curie–Weiss temperature is much rougher than an ordering temperature, and can have the wrong sign where couplings compete.", "With a U the couplings and magnons may still be too strong. Classical spins order too low, which can hide that in the temperature.", "The remaining notes are on the crystal's structure and ground state.", "In our tests on five chlorides and bromides, the gap in r²SCAN with a U was up to 1.5 eV too narrow. We have tested no fluoride, whose gap may be several eV too narrow.", "r²SCAN+U can choose the wrong magnetic order, or give one to a crystal that really has none.", "With a U, an order of the d orbitals can distort a crystal far more than it really does."], "structure": {"cell": {"a": 6.939, "b": 7.532, "c": 3.785, "beta": 114.61}, "sites": [["Cu", "2a", 0, 0, 0], ["Cr", "2b", 0, 0.5, 0], ["F", "2d", 0, 0.5, 0.5], ["F", "4g", 0, 0.248, 0], ["F", "4i", 0.1973, 0, 0.7626]], "relaxed_in": "r²SCAN+U (U = 3 eV on Cu and 1 eV on Cr)", "starting_structure": "a calculated one from the Alexandria database"}, "values": {"neel_temperature_K": null}, "ground_state": {"method": "r²SCAN+U", "program": "dft", "energy_above_hull_meV_per_atom": 39, "magnetic_order": "antiferromagnetic"}, "notes_on_the_results": {"notes": ["Without a U, this fit gave KCuF₃ five times its measured temperature, so with spins on Cu none of the figures below is given as a value.", "They are fitted to E = −Σ J e·e over pairs of unit vectors, so a positive J favours parallel spins. There are 7 couplings, out to 5.1 Å, which take in those of longer bonds. The fit misses the energies by 0.02 meV per spin, where those energies span 35 meV per spin. The spins are Cu 1.0 and Cr 3.0 μB, by the orders' net moments.", "The chief couplings in meV, each with the first atom's number of such neighbours and how their spins lie: Cu–Cr −5.4 (2 at 3.47 Å, opposed), +7.0 (2 at 3.77 Å, parallel), −0.10 (2 at 3.93 Å, parallel); Cu–Cu +0.22 (2 at 3.78 Å, opposed), +0.02 (4 at 5.12 Å, opposed); Cr–Cr −10.3 (2 at 3.78 Å, opposed), +0.06 (4 at 5.12 Å, opposed).", "All of one atom's couplings add up to: Cu +24.0, Cr +44.8 meV. In such a sum each counts as positive where it favours this order. In the model, parallel spins lie 21 meV per spin above this order, with the structure held.", "In the model this order is stable against every small turn, so no spiral, canting or other order lies lower.", "In a classical Monte Carlo (UppASD) it orders at 95 K, against 141 K in mean field. The Curie–Weiss temperature is −64 K for these classical spins.", "Magnons, by UppASD's linear spin-wave theory without anisotropy: their band is 58 meV wide, and long waves travel at 9.6 km/s in the fastest direction and 6.0 in the slowest.", "With the same couplings, quantum spins that all had one S would have mean-field and Curie–Weiss temperatures (S + 1)/S times as large as these classical ones. But the model's moments differ in size, and if the real spins do too, no such factor holds.", "The remaining notes are on the crystal's structure and ground state.", "The crystal's relaxation began in space group Immm with 7 atoms in the primitive cell, and didn't keep that symmetry."]}, "run_times": {"this_property": ["r²SCAN+U single point, 6 runs (14 atoms, 45 k-points, spin-polarised): 14 to 26 s each on 4 vCPUs (Intel Xeon), summing to 2.0 min.", "r²SCAN+U single point, 6 runs (28 atoms, 36 k-points, spin-polarised): 6 to 20 s each on 16 vCPUs, summing to 81 s.", "UppASD, classical Heisenberg Monte Carlo temperature scan with the model's ground state and spin waves (4 spins and 24 couplings per cell, supercells of some thousands of spins): 27 s on 16 vCPUs (AMD EPYC).", "Together these used 37 vCPU-minutes."]}}